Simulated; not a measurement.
{"fragment": "CCCCC", "formula": "C5", "face": "CoSi(100)", "about": "Part of a survey of atoms and small clusters of C, B, Si and P, some with N or O, which a precursor or co-reactant might leave in the thermal atomic layer deposition of CoSi on itself. The slab was cut from the crystal at rev-vdW-DF2's lattice (a = 4.419 Å), and is 7.5 Å thick, with its lowest 50% of atoms held and Co and Si outermost. In rev-vdW-DF2 it had the lowest surface energy, by only 1 to 3%, of 29 endings of 6 low-index faces that aren't polar, each in its smallest cell, at chemical potentials midway between those of the film's equilibria with its two neighbouring solids. In rev-vdW-DF2's tests of this slab with Cl, CO and an adatom, a finer k-mesh than the energies' moved an energy of adsorption by up to 0.008 eV (0.5%), a wider cell (where the site was the same) by 0.005 eV (0.3%), and more held layers by 0.01 eV (0.7%), where the percentages are of those energies' mean size. The clean slab has no moment in rev-vdW-DF2, but r²SCAN+rVV10 has a magnetic state that is 20 meV an atom lower, which isn't used.", "method": "Plane-wave PAW DFT. rev-vdW-DF2 made the structures and vibrations, from starts that learned potentials proposed, and r²SCAN+rVV10, optB88-vdW and RPBE are single points on those structures. optB88-vdW is close kin to rev-vdW-DF2, so their agreement shows little, and RPBE has no dispersion, so it binds large fragments too weakly. A star marks what is adsorbed. Each fragment is alone in its cell on a clean face, where a film that grows is crowded and rough. Energies are electronic, with no zero-point energy unless they say so. The slab is Co48Si48, with its lowest 48 atoms held, in a cell of 1.17 nm² by 22.5 Å, with a dipole correction. Its k-mesh is 2×2 shifted for structures and 3×3 for energies, which are extrapolated from a Gaussian smearing of 0.2 eV. Each energy had a search for lower electronic states. rev-vdW-DF2's also tested for a magnet, and the other methods have spin only where it found one. Free molecules and solids were relaxed in rev-vdW-DF2 too, in cells and meshes of their own, and each method has one cutoff for them and the slab. Atoms count as bonded within 1.22 times the sum of their covalent radii plus 0.1 Å, and hollows of different stacking aren't told apart. Wavenumbers are with the slab held still, so by the reduced mass the stretch of a bond to one of its atoms is too low, by up to about half where that atom is much the lighter.", "search": "The learned potential PET-MAD relaxed 112 starts, which were made by docking it at random sites. It then tried 96 changes to the lowest. Another learned potential relaxed 144 more starts. DFT relaxed 5 of the proposed structures.", "known_errors": ["Against 9 binding energies of H, O and small molecules on Ru, Rh and Ir, derived from measurements, the mean absolute error was 0.33 eV (29% of the mean size) in rev-vdW-DF2, 0.49 (43%) in r²SCAN+rVV10, 0.33 (29%) in optB88-vdW and 0.29 (25%) in RPBE. In rev-vdW-DF2, all of them were too strong. RPBE's error is mostly that of NH₃ and two alkanes, which it binds too weakly or not at all. In rev-vdW-DF2, 7 differences between them of over 0.2 eV (0.61 on average) were 25% off, and 100% had the right sign. So rev-vdW-DF2 missed our pass mark (0.2 eV and 25%, with differences under 50% off and 85% right in sign). Trends between faces are barely tested. No measured case had a halogen, a precursor or a large ligand, or was on Mo or a compound.", "No measured case had B, Si, P, a bare cluster or a C–C scission, and the error in an energy of formation grows with each atom.", "A random 75 early fragments were searched again, about three times as hard and from another seed. In rev-vdW-DF2 that found a state over 0.1 eV lower (3% of a mean formation energy) in 6 of them, by at most 0.8 eV. The larger ones among them had had about 50 to 65 starts on PET-MAD, where later ones have 112."], "formation_energy_eV": {"reaction": "5 CH4(g) → CCCCC* + 10 H2(g)", "rev-vdW-DF2": 9.8, "r²SCAN+rVV10": 10.68, "optB88-vdW": 9.9, "RPBE": 11.39, "range": "1.59 eV, 15% of their mean size (0.88 eV without RPBE)", "signs": "agree"}, "formation_energy_per_atom_eV": {"rev-vdW-DF2": 1.96, "r²SCAN+rVV10": 2.14, "optB88-vdW": 1.98, "RPBE": 2.28}, "in_rev-vdW-DF2": {"bonded": "C to 2 Co and 1 Si; C to 1 Co and 1 Si (×4)", "bonds_to_the_slab_Å": {"C1–Co(s)": [1.8, 2.08], "C1–Si(s)": [2.08], "C2–Si(s)": [1.96], "C2–Co(s)": [2.05], "C3–Co(s)": [1.98], "C3–Si(s)": [2.38], "C4–Co(s)": [2.1], "C4–Si(s)": [2.4], "C5–Si(s)": [1.81], "C5–Co(s)": [2.03]}, "own_bonds_Å": {"C1–C2": 1.4, "C2–C3": 1.46, "C3–C4": 1.42, "C4–C5": 1.29}, "bader_charge_e": -2.78, "bader_charges_e": {"C1": -0.8, "C2": -0.65, "C3": -0.19, "C4": -0.34, "C5": -0.79}, "work_function_eV": {"clean": 4.79, "with_it": 5.07}, "d_band_centre_of_the_bonded_atoms_when_clean_eV": -1.12, "largest_move_of_a_slab_atom_Å": 0.27, "wavenumbers_cm-1": "223 247 289 310 342 388 436 479 536 575 694 924 1110 1302 1726", "poses_and_their_eV_above_it_on_the_structures_mesh": [["C to 2 Co and 1 Si; C to 1 Co and 1 Si (×4)", 0.0], ["C to 1 Co and 1 Si (×2); C to 1 Co; C to 2 Co and 1 Si (×2)", 0.11], ["C to 1 Co and 1 Si; C to 1 Co; C to 2 Co and 1 Si (×2)", 0.2], ["C to 2 Co and 1 Si (×2); C to 1 Co (×2); C to 2 Co and 2 Si", 0.21], ["C to 2 Co and 2 Si; C to 2 Co; C to 2 Co and 1 Si; C to 1 Co and 1 Si; C to 1 Co and 2 Si", 0.27]], "structure_Å": "C1 0.00 0.00 0.82; C2 1.38 0.02 1.02; C3 2.16 -1.20 1.26; C4 3.54 -0.95 1.44; C5 4.79 -1.28 1.40; Co(s) 1.03 -0.36 -0.96; Si(s) -0.56 -1.84 0.03; Co(s) -1.53 0.42 -0.02; Si(s) 2.49 1.42 0.21; Si(s) 3.15 -1.27 -0.90; Co(s) 1.65 -2.70 0.08; Co(s) 4.61 0.28 0.12; Si(s) 5.89 -1.90 0.10"}, "run_times": ["a search for a fragment's poses with the learned potential PET-MAD (101 atoms): 619 s on 16 vCPUs (Intel Xeon).", "relaxations with a learned potential, and not DFT (101 atoms): 22 s on one shared H100.", "rev-vdW-DF2 relaxation of a slab, 6 runs (96 to 101 atoms): 26 to 359 s each on 16 vCPUs (AMD EPYC, Intel Xeon).", "rev-vdW-DF2 single point on a slab, with a search for lower electronic states, 3 runs (96 to 101 atoms): 20 to 416 s each on 16 vCPUs (AMD EPYC).", "r²SCAN+rVV10 single point on a slab, with a search for lower electronic states, 2 runs (96 to 101 atoms): 140 to 250 s each on 16 vCPUs (AMD EPYC).", "optB88-vdW single point on a slab, with a search for lower electronic states, 2 runs (96 to 101 atoms): 38 to 79 s each on 16 vCPUs (AMD EPYC).", "RPBE single point on a slab, with a search for lower electronic states, 2 runs (96 to 101 atoms): 33 to 36 s each on 16 vCPUs (AMD EPYC).", "rev-vdW-DF2 force constants of an adsorbate by finite differences in the DFT code (101 atoms): 477 s on 16 vCPUs (AMD EPYC)."]}